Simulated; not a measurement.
{"formula": "La3Ag4Zn2", "space_group": "C2/m", "property": "relaxed structure and formation energy", "method": {"name": "r²SCAN", "program": "dft", "known_error": "On alloys and other crystals with few anions or none in our tests, it missed measured formation enthalpies by 0.05 eV per atom and volumes by 1.5% on average. Its competing phases and elements may have used any of our builds. Put on one zero, their energies agreed within 0.13 meV per atom in nine of ten, but about one magnetic run in fifty ended in another state."}, "notes": ["A learned potential took the relaxation's first steps, and DFT finished it. No distortion of lower symmetry was looked for, except any that an order of spins or orbitals brings, so the crystal may be unstable against one.", "The hull is built from a list of measured and predicted phases of these elements, in the same method. Most of those were relaxed by a learned potential and then loosely by DFT, which in a few left the potential's cell as it was.", "In our tests the cohesive energies of 22 transition metals missed by 0.4 eV per atom on average, and a compound carries its elements' errors in proportion.", "The states at the Fermi level are averaged over about 0.1 eV.", "A label such as La1 counts that element's sites, in the structure's order.", "The formation energy is relative to double hcp La, fcc Ag and hcp Zn.", "Our list of phases has no other structure of this formula, so none was compared."], "structure": {"cell": {"a": 11.078, "b": 4.724, "c": 8.995, "beta": 113.6}, "sites": [["La", "2a", 0, 0, 0], ["La", "4i", 0.3367, 0, 0.3343], ["Ag", "4i", 0.0621, 0, 0.388], ["Ag", "4i", 0.2816, 0, 0.9383], ["Zn", "4i", 0.3851, 0, 0.716]], "relaxed_in": "r²SCAN", "before_relaxation": {"source": "a calculated one from the Alexandria database", "space_group": "C2/m", "cell": {"a": 11.113, "b": 4.753, "c": 9.082, "beta": 114.6}, "sites": [["La", "2a", 0, 0, 0], ["La", "4i", 0.3359, 0, 0.3336], ["Ag", "4i", 0.0613, 0, 0.3882], ["Ag", "4i", 0.2816, 0, 0.9383], ["Zn", "4i", 0.3851, 0, 0.7163]]}}, "values": {"formation_energy_eV_per_atom": -0.328, "energy_above_hull_meV_per_atom": 6, "cohesive_energy_eV_per_atom": 3.24, "band_gap_eV": 0.0, "states_at_fermi_level_per_eV_per_atom": 0.7, "unenhanced_sommerfeld_coefficient_mJ_per_K2_per_mol_of_atoms": 1.65, "density_g_per_cm3": 7.54, "volume_Å3_per_atom": 23.96, "magnetic_order": "none", "dimensions_of_bonding": 3, "is_polar": false, "nearest_neighbours_Å": {"Ag–Zn": 2.67, "La–Zn": 3.26, "La–Ag": 3.27}, "neighbours": {"La1": "8 Ag (4 at 3.27, 2 at 3.28 and 2 at 3.38 Å), 4 Zn at 3.33 Å and 2 La at 3.74 Å", "La2": "4 Zn (1 at 3.26, 1 at 3.29 and 2 at 3.31 Å), 8 Ag at 3.27 to 3.36 Å and 2 La at 3.65 and 3.74 Å", "Ag1": "2 Zn at 2.69 Å, 1 Ag at 2.86 Å and 6 La at 3.27 to 3.33 Å", "Ag2": "1 Zn at 2.67 Å, 2 Ag at 2.82 Å and 6 La at 3.27 to 3.38 Å", "Zn": "3 Ag (1 at 2.67 and 2 at 2.69 Å) and 6 La at 3.26 to 3.33 Å"}, "lowest_mixture_of_other_formulas": [{"formula": "LaAgZn", "space_group": "Imm2", "share_of_atoms": 0.667, "formation_energy_eV_per_atom": -0.352, "structure_is_by_analogy": true}, {"formula": "LaAg2", "space_group": "Imma", "share_of_atoms": 0.333, "formation_energy_eV_per_atom": -0.3, "structure_is_from": "the Materials Project"}], "energy_above_that_mixture_meV_per_atom": 6}, "notes_on_the_results": {"notes": ["The relaxed crystal is itself among the listed phases, one from Alexandria.", "No lower state came from starting with parallel or opposed spins."]}, "run_times": {"relaxation_and_ground_state": ["The learned potential PET-MAD, first guess at the structure, which DFT may not use (9 atoms): 18 s on 4 vCPUs (AMD EPYC).", "r²SCAN single point, 3 runs (9 atoms): from 9 s (192 k-points, light settings) to 21 s (60 k-points, spin-polarised) on 4 vCPUs (AMD EPYC), summing to 41 s.", "r²SCAN single point, 9 runs: from 10 s (9 atoms, 192 k-points, spin-polarised, light settings) to 28 s (18 atoms, 96 k-points, spin-polarised, light settings) on 16 vCPUs (AMD EPYC), summing to 2.6 min.", "r²SCAN relaxation, 2 runs (9 atoms): 18 s (192 k-points, 6 steps) and 29 s (480 k-points, 5 steps) on 16 vCPUs (AMD EPYC).", "r²SCAN single point with band energies (9 atoms, 240 k-points, bands at 298 k-points): 21 s on 16 vCPUs (AMD EPYC).", "Together these used 63 vCPU-minutes."]}}